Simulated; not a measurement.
{"material": "amorphous SiO₂/largely crystalline HfO₂ with an oxide layer of 75% Nb and 25% Th", "family": "dipole layers between amorphous silica and largely crystalline hafnia", "design": {"dopant": "Nb", "codopant": "Th", "share": 25}, "added_cations_1e14_per_cm2": {"Nb": 5.44, "Th": 1.81}, "method": "Learned potentials made this structure. NEP89 quenched the two films, and PET-MAD relaxed them, and then, with every mass set to 25 u, melted the middle of the stack at 5000 K, held it at 3200 K for 4.5 ps, cooled it to 1400 K in 9 ps and then to 100 K, and relaxed it. r²SCAN at 500 eV (PAW, Γ point, dipole correction) then relaxed it for up to 12 steps, towards 0.12 eV/Å. Atoms tagged 0 stayed where the potentials put them, and those tagged 2 moved as one body. The undoped stacks' and crystalline oxides' values were calculated beforehand in the DFT code, with the same PAW files. A threshold shift is the vacuum step of a blank, which is the same stack with a layer of HfO₂, less this stack's.", "check_against_measurements": "This method missed its check: for six elements, differences between mean shifts were 0.32 V off, where 0.25 was allowed and predicting no change gives 0.44. That supports a large change's direction, and not its size. The other quantities are unchecked. No measured shift was compared for Nb. No measured shift was compared for Th.", "limits": "There is no silicon channel, gate metal or fixed charge, and the layer was put at the interface by hand. The potentials have no explicit long-range electrostatics. PET-MAD's energies favour large dipoles more than r²SCAN's do, so it probably exaggerates differences between layers. The slab's free faces can set its gap. The melt's height is fixed by an assumed volume for each oxide, which the added thickness mostly repeats.", "note": "This is one small glass. Its step scatters from glass to glass by 0.6 to 1.2 V, depending on the layer, so only the mean of many is a prediction. A state's shares are as the DFT code divides it among the atoms, and another division would give other shares.", "zero_of_the_shifts": "The blank only adds HfO₂ to HfO₂, which should shift nothing, yet its vacuum step lies 0.26 ± 0.05 V from that of the stack with no layer, for an unknown cause. So the zero of these shifts is unsure by about that much, and those from the blank were mostly more negative than the measured ones. This layer's mean shift is negative from the blank and positive from the stack with no layer, so the calculation doesn't show which way it moves a threshold.", "threshold_shift_of_all_cells_V": {"mean": -0.131, "standard_error": 0.058, "cells": 126, "mean_from_the_stack_with_no_layer": 0.15}, "r2SCAN": {"vacuum_step_hafnia_less_silica_eV": -0.17, "slab_gap_eV": 2.922, "highest_filled_state_shares": {"O": 0.95, "Si": 0.0, "Hf": 0.05, "Th": 0.0, "Nb": 0.0}, "lowest_empty_state_shares": {"O": 0.31, "Si": 0.01, "Hf": 0.03, "Th": 0.01, "Nb": 0.64}, "threshold_shift_V": -1.252, "largest_force_left_eV_per_angstrom": 0.119, "dopants": {"Nb": {"effective_coordination_number": 4.71, "oxygen_bond_angstrom": 1.925, "share_of_its_oxygens_on_Si": 0.31, "share_of_its_oxygens_on_Hf": 0.54}, "Th": {"effective_coordination_number": 4.7, "oxygen_bond_angstrom": 2.27, "share_of_its_oxygens_on_Si": 0.27, "share_of_its_oxygens_on_Hf": 0.64}}, "Si_O_Si_bridges": 42, "oxygens_on_one_Si": 12, "O_O_bonds": 0}, "structure_from_the_learned_potentials": {"cell_angstrom": [10.5, 10.5, 30.0], "elements": "O O Si O O O O O O Si Si O Si Si Si O O O Si O O O Si O O O Si Si O O Si O O O Si O Si O O Si O O O O O Si O Si O Si Si O O Si Si Si O O O O O Si O O O O Si Si O O O O Hf Hf O Hf O O Hf O Hf O O Hf Hf O Hf O Hf O O O O O O Hf O O O O O Hf O Hf O O Hf Hf O O Hf O O O O O O O O O Hf O O O O Hf O O Hf Hf Hf O O Hf O Hf Hf O O O O O Hf O O O O O O O O O O Th O Nb O Nb O O O O Nb O Nb Th Nb O O O Nb", "tags": "100001000111110101000100000111101001000111011101100111001001000100101010111212121111222121222211111122111121212122212122121122121111222222221122111111111111111111111111111", "positions_angstrom": [[5.554, 4.561, 10.294], [2.27, 1.735, 8.511], [4.449, 5.534, 6.313], [8.019, 7.15, 5.32], [8.524, 3.012, 6.545], [0.314, 4.642, 10.632], [5.318, 6.712, 5.572], [0.569, 9.319, 8.761], [6.514, 10.289, 7.811], [2.982, 0.784, 9.667], [3.741, 8.764, 13.15], [5.842, 8.971, 9.901], [9.769, 1.811, 12.568], [1.694, 0.29, 12.565], [6.81, 8.898, 8.628], [5.776, 1.249, 13.864], [5.598, 1.404, 5.948], [8.342, 9.029, 9.298], [6.651, 0.181, 6.213], [6.735, 7.722, 7.518], [9.37, 0.597, 7.964], [3.205, 3.667, 14.531], [8.494, 4.187, 7.658], [1.124, 5.967, 8.436], [9.398, 8.479, 7.011], [2.342, 7.92, 7.289], [1.857, 1.486, 6.923], [9.563, 3.686, 10.311], [2.138, 0.767, 11.065], [3.554, 7.204, 12.895], [7.012, 0.586, 13.056], [7.057, 4.287, 8.358], [3.166, 4.646, 17.293], [2.818, 5.676, 6.219], [5.484, 4.293, 8.703], [1.538, 5.412, 13.312], [4.62, 2.615, 6.446], [8.17, 0.663, 5.776], [8.886, 5.684, 7.241], [5.376, 10.25, 10.824], [2.214, 9.326, 12.992], [7.152, 6.604, 11.304], [1.88, 10.378, 6.691], [4.536, 9.554, 11.993], [9.772, 2.244, 11.008], [0.783, 6.088, 10.049], [4.791, 5.529, 7.908], [2.714, 5.949, 12.301], [4.539, 0.961, 10.125], [1.972, 9.331, 7.924], [1.638, 6.504, 6.97], [8.167, 4.254, 10.884], [0.056, 0.357, 12.591], [6.791, 5.014, 11.292], [9.27, 1.555, 6.641], [6.573, 7.714, 5.898], [10.151, 7.166, 10.486], [0.367, 1.914, 6.364], [4.869, 4.063, 5.713], [8.3, 1.563, 13.161], [4.868, 2.918, 8.047], [9.285, 6.987, 6.359], [3.149, 9.836, 8.916], [1.627, 2.636, 18.689], [9.59, 3.572, 8.686], [6.321, 9.27, 5.426], [2.11, 1.059, 15.442], [9.541, 9.507, 8.267], [1.448, 10.18, 15.9], [3.066, 2.214, 6.126], [2.181, 6.367, 10.837], [0.346, 6.641, 5.968], [1.028, 1.026, 19.822], [9.155, 4.005, 20.539], [0.534, 8.161, 19.404], [3.066, 0.711, 23.142], [5.716, 7.884, 17.099], [8.315, 9.802, 22.664], [4.095, 6.465, 17.022], [6.564, 7.397, 24.677], [8.192, 9.914, 20.539], [7.829, 6.225, 18.066], [4.751, 3.04, 20.055], [4.782, 4.865, 20.558], [10.065, 5.958, 23.154], [3.061, 4.584, 24.627], [8.319, 3.294, 24.25], [3.046, 5.652, 21.062], [4.817, 8.545, 24.248], [6.491, 5.949, 20.908], [1.317, 7.074, 22.861], [4.814, 1.829, 22.857], [4.816, 7.076, 22.859], [3.063, 9.834, 24.61], [8.666, 5.228, 15.566], [6.127, 1.794, 19.413], [9.687, 7.482, 13.572], [10.402, 0.145, 18.156], [2.903, 0.708, 21.017], [7.728, 0.394, 18.791], [10.064, 7.396, 24.676], [3.066, 5.957, 23.154], [8.742, 2.068, 16.428], [1.565, 6.951, 20.594], [6.706, 0.745, 21.068], [9.981, 0.173, 20.905], [6.565, 5.961, 23.151], [8.687, 0.264, 17.101], [10.069, 2.144, 24.67], [4.656, 6.004, 15.129], [8.316, 8.548, 24.248], [9.775, 4.52, 18.532], [8.32, 4.553, 22.671], [1.32, 1.828, 22.852], [1.311, 9.8, 22.663], [4.803, 0.366, 18.878], [6.568, 9.84, 24.62], [5.775, 8.85, 20.168], [4.821, 9.801, 22.664], [10.07, 4.586, 24.628], [9.701, 6.679, 18.76], [3.066, 2.141, 24.677], [8.373, 8.077, 19.719], [4.938, 5.973, 18.811], [4.811, 4.55, 22.671], [4.815, 3.293, 24.252], [10.06, 5.944, 20.871], [6.566, 4.587, 24.622], [1.272, 9.038, 17.58], [6.501, 7.255, 19.281], [9.042, 7.119, 15.386], [2.726, 7.76, 17.137], [8.314, 7.077, 22.859], [10.067, 0.709, 23.144], [6.565, 2.147, 24.673], [1.316, 8.544, 24.248], [6.565, 0.711, 23.145], [3.068, 7.394, 24.68], [10.065, 9.838, 24.619], [8.317, 1.828, 22.857], [7.568, 3.341, 19.534], [7.092, 7.258, 14.688], [1.318, 3.293, 24.25], [1.316, 4.549, 22.668], [6.529, 0.151, 16.156], [6.039, 2.398, 17.432], [0.766, 4.831, 16.002], [2.341, 10.13, 18.886], [3.834, 4.789, 12.348], [1.342, 2.402, 15.916], [1.377, 5.774, 18.911], [3.097, 8.195, 20.442], [10.402, 2.632, 20.61], [7.862, 3.974, 17.089], [8.284, 8.951, 16.158], [1.335, 3.888, 14.497], [7.324, 9.576, 13.552], [3.978, 9.84, 20.174], [5.878, 3.484, 15.223], [4.609, 8.959, 14.526], [10.313, 7.514, 17.003], [2.218, 1.229, 13.789], [1.446, 4.224, 17.785], [6.385, 4.626, 12.811], [4.87, 4.59, 13.987], [8.635, 8.081, 11.847], [5.433, 1.652, 15.76], [3.666, 1.157, 15.981], [6.717, 0.421, 11.443], [0.029, 2.948, 13.439], [6.333, 8.72, 15.456]]}, "structure_after_r2SCAN": {"cell_angstrom": [10.5, 10.5, 30.0], "elements": "O O Si O O O O O O Si Si O Si Si Si O O O Si O O O Si O O O Si Si O O Si O O O Si O Si O O Si O O O O O Si O Si O Si Si O O Si Si Si O O O O O Si O O O O Si Si O O O O Hf Hf O Hf O O Hf O Hf O O Hf Hf O Hf O Hf O O O O O O Hf O O O O O Hf O Hf O O Hf Hf O O Hf O O O O O O O O O Hf O O O O Hf O O Hf Hf Hf O O Hf O Hf Hf O O O O O Hf O O O O O O O O O O Th O Nb O Nb O O O O Nb O Nb Th Nb O O O Nb", "tags": "100001000111110101000100000111101001000111011101100111001001000100101010111212121111222121222211111122111121212122212122121122121111222222221122111111111111111111111111111", "positions_angstrom": [[5.571, 4.509, 10.287], [2.27, 1.735, 8.511], [4.449, 5.534, 6.313], [8.019, 7.15, 5.32], [8.524, 3.012, 6.545], [0.339, 4.617, 10.632], [5.318, 6.712, 5.572], [0.569, 9.319, 8.761], [6.514, 10.289, 7.811], [2.986, 0.785, 9.659], [3.801, 8.721, 13.068], [5.792, 8.947, 9.852], [9.803, 1.739, 12.491], [1.708, 0.227, 12.538], [6.81, 8.898, 8.628], [5.783, 1.143, 13.691], [5.598, 1.404, 5.948], [8.338, 9.029, 9.291], [6.651, 0.181, 6.213], [6.735, 7.722, 7.518], [9.37, 0.597, 7.964], [3.29, 3.505, 14.384], [8.494, 4.187, 7.658], [1.124, 5.967, 8.436], [9.398, 8.479, 7.011], [2.342, 7.92, 7.289], [1.857, 1.486, 6.923], [9.604, 3.646, 10.302], [2.154, 0.75, 11.056], [3.66, 7.169, 12.751], [7.059, 0.53, 12.913], [7.057, 4.287, 8.358], [3.207, 4.401, 17.108], [2.818, 5.676, 6.219], [5.484, 4.293, 8.703], [1.657, 5.35, 13.224], [4.62, 2.615, 6.446], [8.17, 0.663, 5.776], [8.886, 5.684, 7.241], [5.38, 10.256, 10.755], [2.267, 9.278, 12.958], [7.188, 6.546, 11.166], [1.88, 10.378, 6.691], [4.558, 9.587, 11.945], [9.837, 2.179, 10.933], [0.815, 6.064, 10.05], [4.791, 5.529, 7.908], [2.828, 5.894, 12.213], [4.545, 0.982, 10.085], [1.972, 9.331, 7.924], [1.638, 6.504, 6.97], [8.196, 4.166, 10.866], [0.066, 0.271, 12.53], [6.841, 4.97, 11.233], [9.27, 1.555, 6.641], [6.573, 7.714, 5.898], [10.209, 7.156, 10.472], [0.367, 1.914, 6.364], [4.869, 4.063, 5.713], [8.32, 1.531, 13.055], [4.868, 2.918, 8.047], [9.285, 6.987, 6.359], [3.149, 9.836, 8.916], [1.715, 2.371, 18.572], [9.59, 3.572, 8.686], [6.321, 9.27, 5.426], [2.121, 0.967, 15.4], [9.541, 9.507, 8.267], [1.406, 10.094, 15.778], [3.066, 2.214, 6.126], [2.252, 6.307, 10.768], [0.346, 6.641, 5.968], [1.101, 0.722, 19.674], [9.203, 3.712, 20.307], [0.622, 7.895, 19.192], [3.11, 0.36, 22.893], [5.807, 7.618, 16.906], [8.36, 9.452, 22.414], [4.127, 6.227, 16.859], [6.608, 7.047, 24.428], [8.225, 9.589, 20.301], [7.942, 5.941, 17.784], [4.8, 2.729, 19.803], [4.844, 4.547, 20.321], [10.109, 5.608, 22.904], [3.106, 4.234, 24.378], [8.363, 2.943, 24.001], [3.109, 5.337, 20.807], [4.861, 8.195, 23.998], [6.57, 5.613, 20.668], [1.361, 6.724, 22.612], [4.858, 1.478, 22.607], [4.86, 6.726, 22.61], [3.107, 9.484, 24.361], [8.679, 4.989, 15.249], [6.203, 1.507, 19.194], [9.848, 7.355, 13.505], [10.463, -0.11, 18.011], [2.985, 0.393, 20.794], [7.8, 0.118, 18.565], [10.108, 7.046, 24.427], [3.11, 5.607, 22.904], [8.84, 1.813, 16.221], [1.658, 6.665, 20.35], [6.729, 0.429, 20.826], [10.015, -0.144, 20.692], [6.609, 5.61, 22.901], [8.802, 0.02, 16.909], [10.113, 1.793, 24.421], [4.745, 5.86, 14.98], [8.36, 8.198, 23.999], [9.866, 4.202, 18.274], [8.365, 4.202, 22.421], [1.364, 1.478, 22.602], [1.355, 9.45, 22.414], [4.894, 0.039, 18.655], [6.612, 9.49, 24.37], [5.94, 8.541, 19.948], [4.865, 9.451, 22.415], [10.114, 4.236, 24.378], [9.818, 6.396, 18.537], [3.11, 1.79, 24.428], [8.475, 7.761, 19.476], [5.029, 5.678, 18.588], [4.855, 4.2, 22.422], [4.859, 2.943, 24.002], [10.12, 5.635, 20.629], [6.61, 4.237, 24.372], [1.344, 8.813, 17.394], [6.612, 6.934, 19.064], [9.111, 6.873, 15.23], [2.806, 7.569, 16.896], [8.358, 6.727, 22.61], [10.112, 0.359, 22.894], [6.61, 1.796, 24.424], [1.36, 8.194, 23.999], [6.61, 0.361, 22.896], [3.112, 7.044, 24.43], [10.109, 9.488, 24.369], [8.361, 1.478, 22.608], [7.619, 3.065, 19.294], [7.209, 7.159, 14.354], [1.362, 2.942, 24.0], [1.36, 4.198, 22.419], [6.577, -0.055, 15.932], [6.122, 2.15, 17.232], [0.824, 4.726, 15.807], [2.427, 9.862, 18.684], [3.92, 4.717, 12.245], [1.421, 2.349, 15.906], [1.425, 5.518, 18.67], [3.227, 7.875, 20.123], [10.406, 2.314, 20.385], [7.959, 3.727, 16.839], [8.326, 8.71, 16.012], [1.421, 3.802, 14.338], [7.425, 9.53, 13.383], [4.097, 9.538, 19.975], [5.954, 3.289, 15.095], [4.69, 8.856, 14.426], [10.388, 7.29, 16.799], [2.179, 1.203, 13.75], [1.494, 3.89, 17.574], [6.476, 4.57, 12.755], [4.951, 4.42, 13.877], [8.658, 7.987, 11.88], [5.457, 1.438, 15.603], [3.686, 0.966, 15.891], [6.755, 0.413, 11.302], [0.053, 2.879, 13.354], [6.411, 8.51, 15.312]]}, "run_times": ["melt and quench of 2 cells with the learned potential PET-MAD, 64 runs (171 atoms): 2,318 to 5,538 s each on 4 vCPUs (AMD EPYC, Intel Xeon).", "r²SCAN relaxation, 128 runs (171 atoms): 137 to 704 s each on 16 vCPUs (AMD EPYC, Intel Xeon).", "HSE06 single point, 4 runs (171 atoms): 494 to 1,164 s each on 16 vCPUs (AMD EPYC, Intel Xeon)."]}